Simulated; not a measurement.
{"formula": "HfZnGe", "space_group": "I4/mmm", "property": "electric field gradients and quadrupole couplings", "method": {"name": "r²SCAN", "program": "dft", "known_error": "In our tests on 74 crystals, 83 quadrupole couplings of various elements lay typically 10% from the measured ones, and within 25% four times in five, though small ones can be far off."}, "notes": ["The gradients are for atoms at rest. Vzz is the tensor's principal value of largest size. A coupling is the size of eQVzz/h, for the isotope's tabulated quadrupole moment Q (Stone, IAEA, INDC(NDS)-0833, 2021).", "Spin–orbit coupling is left out, which can move the gradients at and beside Hf. In our tests it moved some heavy elements' by next to nothing, and Bi's in Bi₂Se₃ by over half."], "caution": "Some of these results are doubtful; see the notes after them.", "values": {"sites": {"Hf": {"Vzz_1e21_V_per_m2": -1.05, "asymmetry": 0.0, "isotope": "177Hf", "quadrupole_coupling_size_MHz": 85.7, "highest_NQR_line_MHz": 18.4}, "Zn": {"Vzz_1e21_V_per_m2": 2.72, "asymmetry": 0.29, "Vzz_axis": "at right angles to c", "isotope": "67Zn", "quadrupole_coupling_size_MHz": 8.03, "highest_NQR_line_MHz": 2.37}, "Ge": {"Vzz_1e21_V_per_m2": 4.29, "asymmetry": 0.0, "isotope": "73Ge", "quadrupole_coupling_size_MHz": 20.3, "highest_NQR_line_MHz": 3.38}}}, "structure": {"cell": {"a": 3.855, "c": 13.664}, "sites": [["Hf", "4e", 0, 0, 0.1634], ["Zn", "4c", 0, 0.5, 0], ["Ge", "4e", 0, 0, 0.3589]], "relaxed_in": "r²SCAN", "starting_structure": "a guess, made by putting other elements into another crystal's structure, and relaxing or resizing it with learned potentials"}, "ground_state": {"method": "r²SCAN", "program": "dft", "energy_above_hull_meV_per_atom": 0, "magnetic_order": "none"}, "notes_on_the_results": {"notes": ["At Hf and Ge, a coarser mesh of k-points may change the gradient by up to a quarter, or by 0.04 × 10²¹ V/m² where it is small."]}, "run_times": {"this_property": ["r²SCAN single point with electric field gradients (6 atoms, 3,888 k-points): 18 s on 16 vCPUs (AMD EPYC).", "r²SCAN single point with electric field gradients (6 atoms, 1,944 k-points): 29 s on 4 vCPUs (AMD EPYC).", "Together these used 6.7 vCPU-minutes."]}}